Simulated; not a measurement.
{"step": "Ir(cyclo[CCHCHCHCH])(C2H4)2* → Ir(C2H4)2* + cyclo[CCHCHCHCH]*", "face": "IrSi(011)", "about": "Part of a network of reactions for the thermal atomic layer deposition of IrSi on itself. The slab was cut from the crystal at rev-vdW-DF2's lattice (a = 5.556, b = 3.295, c = 6.265 Å), and is 7.4 Å thick, with its lowest 50% of atoms held and Si outermost. In rev-vdW-DF2 it had the lowest surface energy, by only 1 to 3%, of 38 endings of 9 low-index faces that aren't polar, each in its smallest cell, at chemical potentials midway between those of the film's equilibria with its two neighbouring solids. In rev-vdW-DF2's tests of this slab with Cl, CO and an adatom, a finer k-mesh than the energies' moved an energy of adsorption by up to 0.03 eV (1.6%), and more held layers by 0.07 eV (4.1%), where the percentages are of those energies' mean size.", "method": "Plane-wave PAW DFT in our DFT code. rev-vdW-DF2 made the structures and vibrations, from starts that learned potentials proposed, and r²SCAN+rVV10, optB88-vdW and RPBE are single points on those structures. optB88-vdW is close kin to rev-vdW-DF2, so their agreement shows little, and RPBE has no dispersion, so it binds large fragments too weakly. A star marks what is adsorbed. Each fragment is alone in its cell on a clean face, where a film that grows is crowded and rough. Energies are electronic, with no zero-point energy unless they say so. The slab is Ir48Si48, with its lowest 48 atoms held, in a cell of 1.57 nm² by 25 Å, with a dipole correction. Its k-mesh is 2×2 shifted for structures and 2×2 shifted for energies, which are extrapolated from a Gaussian smearing of 0.2 eV. Each energy had a search for lower electronic states. rev-vdW-DF2's also tested for a magnet, and the other methods have spin only where it found one. Wavenumbers are with the slab held still, so by the reduced mass the stretch of a bond to one of its atoms is too low, by up to about half where that atom is much the lighter. Reactants and products are each at their lowest found, and apart, from runs that aren't among those timed here. Atoms count as bonded within 1.22 times the sum of their covalent radii plus 0.1 Å, and hollows of different stacking aren't told apart.", "search": "The learned potential PET-MAD began 32 scans, and refined the lowest, which it also tried at 24 other places. Another learned potential climbed from 32 copies of the lowest tops. DFT tried 3 of the lowest paths, and a lower one may exist. Moves between sites and conformers are taken to be faster than the step. One calculator jumped between all these structures, which is the likely cause of any warning on its trajectory's energy.", "known_errors": ["Against 15 barriers of small molecules on Ru, Rh, Ir and NiAl, derived from measurements (three are those of functionals that match molecular beams, one of them RPBE), the mean absolute error was 0.41 eV (46% of the mean size) in rev-vdW-DF2, 0.50 (55%) in r²SCAN+rVV10, 0.35 (39%) in optB88-vdW and 0.16 (18%) in RPBE. On average rev-vdW-DF2 put the 7 from the gas 0.56 eV (77%) too low, the 5 splittings on the surface 0.29 eV (31%) too low and the 3 recombinations 0.28 eV (22%) too high. In rev-vdW-DF2, 29 differences between them of over 0.2 eV (0.87 on average) were 58% off, and 86% had the right sign. So rev-vdW-DF2 missed our pass mark (0.2 eV and 25%, with differences under 50% off and 85% right in sign). RPBE met it. Trends between faces are barely tested. No measured case had a halogen, a precursor or a large ligand, or was on Mo or a silicide.", "In all 26 whole reactions that were checked against tabulated enthalpies (of metal halides, carbonyls and RuO₄), all four methods put the way from the gaseous precursor to the film too far uphill, by a mean 1.6 to 1.9 eV a molecule (47% to 57% of the mean size). Their spread doesn't show this error, and how it's shared among the steps is unknown.", "A random 162 steps were searched again on PET-MAD alone, about three times as hard and from another seed. In rev-vdW-DF2 its top was over 0.1 eV lower (about 14% of a typical barrier) in 24, and that much higher in 11. Only 10 of the lower ones were converged saddles that lead to the products, and those were at most 0.5 eV lower.", "As a test of the program alone, VASP made r²SCAN+rVV10 single points on the same structures for 1099 steps of smaller fragments without spin. Its barriers differed from our DFT code's by a mean 0.004 eV (0.6% of their mean size), and by at most 0.03."], "outcome": "The top is a saddle that was converged on DFT's forces, with a negative curvature along its mode. DFT relaxations from its two sides gave the structures before and after it. Those could stop at 0.05 eV/Å, so either may be a shelf and no true minimum.", "top_above_the_reactants_eV": {"r²SCAN+rVV10": 0.92, "RPBE": 0.7}, "reaction_energy_eV": {"rev-vdW-DF2": -0.15, "r²SCAN+rVV10": -0.34, "optB88-vdW": -0.04, "RPBE": -0.44, "range": "0.40 eV, 165% of their mean size (0.30 eV without RPBE)", "signs": "agree"}, "rates": {"about": "By transition-state theory, at kT/h over the highest in free energy of the top and the two sides, with no tunnelling, diffusion or count of equivalent paths. Where two fragments meet, a constant is per site, and is to be multiplied by both coverages. The adsorbate's atoms vibrate harmonically on a rigid slab, with imaginary modes and those under 50 cm⁻¹ raised to that, which understates the entropy of what is loosely bound.", "°C": [200, 300, 400], "forward": {"rev-vdW-DF2_zero_point_change_to_the_top_eV": -0.04, "rev-vdW-DF2_prefactor_over_the_top_at_300_°C_per_s": "1.1e+13", "log10_rate_constant_per_s": {"rev-vdW-DF2": [3.1, 4.9, 6.1], "r²SCAN+rVV10": [3.6, 5.3, 6.5], "optB88-vdW": [3.0, 4.8, 6.1], "RPBE": [6.0, 7.2, 8.2], "range": [3.0, 2.4, 2.1], "range_without_RPBE": [0.6, 0.5, 0.4]}}, "backward": {"rev-vdW-DF2_zero_point_change_to_the_top_eV": -0.05, "rev-vdW-DF2_prefactor_over_the_top_at_300_°C_per_s": "5.0e+11", "log10_rate_constant_per_s": {"rev-vdW-DF2": [0.3, 2.3, 3.7], "r²SCAN+rVV10": [-1.2, 1.0, 2.6], "optB88-vdW": [1.4, 3.2, 4.4], "RPBE": [0.1, 2.1, 3.5], "range": [2.6, 2.2, 1.8], "range_without_RPBE": [2.6, 2.2, 1.8]}}}, "in_rev-vdW-DF2": {"apart": {"Ir(cyclo[CCHCHCHCH])(C2H4)2*": "Ir to 2 Ir and 1 Si; C to 1 Si (×3); C to 1 Ir", "Ir(C2H4)2*": "Ir to 2 Ir and 2 Si", "cyclo[CCHCHCHCH]*": "C to 1 Ir and 1 Si; C to 1 Si"}, "along_the_path": {"before": {"eV_against_the_top_on_the_structures_mesh": -0.73, "parting_Ir1–C14_Å": 2.12, "bonded": "Ir to 2 Ir and 1 Si; C to 1 Si (×3); C to 1 Ir"}, "top": {"eV_against_the_top_on_the_structures_mesh": 0.0, "parting_Ir1–C14_Å": 3.46, "bonded": "Ir to 1 Ir and 2 Si; C to 1 Si (×3); C to 1 Ir"}, "after": {"eV_against_the_top_on_the_structures_mesh": -0.86, "parting_Ir1–C14_Å": 4.56, "bonded": "Ir to 2 Ir and 2 Si; C to 1 Ir; C to 1 Si (×2)"}}, "at_the_top": {"bonds_to_the_slab_Å": {"Ir1–Si(s)": [2.29, 2.82], "Ir1–Ir(s)": [2.62], "C2–Si(s)": [1.95], "C14–Ir(s)": [2.04], "C15–Si(s)": [2.06], "C21–Si(s)": [2.02]}, "own_bonds_Å": {"Ir1–C5": 2.07, "C2–C5": 1.51, "Ir1–C8": 2.12, "Ir1–C11": 2.15, "C8–C11": 1.42, "C14–C15": 1.47, "C15–C17": 1.48, "C17–C19": 1.36, "C14–C21": 1.47, "C19–C21": 1.48}, "bader_charge_e": -1.8, "bader_charges_e": {"Ir1": -0.16, "C2": -0.61, "C5": -0.08, "C8": -0.1, "C11": -0.08, "C14": -0.16, "C15": -0.45, "C17": -0.04, "C19": -0.04, "C21": -0.5}, "work_function_eV": {"clean": 4.95, "with_it": 4.3}, "d_band_centre_of_the_bonded_atoms_when_clean_eV": -2.11, "largest_move_of_a_slab_atom_Å": 0.28, "wavenumbers_cm-1": "22i 64 82 103 110 116 120 133 144 210 231 233 252 291 356 419 474 500 565 596 605 631 722 724 754 769 780 797 801 838 877 904 946 950 958 974 980 984 1007 1018 1080 1082 1124 1178 1185 1192 1224 1236 1321 1371 1404 1422 1475 1519 2888 2931 2962 2976 2981 3003 3007 3009 3076 3095 3108 3127", "structure_Å": "Ir1 0.00 0.00 1.70; C2 -2.58 -0.88 2.12; H3 -2.43 -1.83 2.65; H4 -3.67 -0.67 2.10; C5 -1.79 0.27 2.70; H6 -1.66 0.22 3.79; H7 -2.21 1.25 2.43; C8 0.96 -0.13 3.59; H9 0.27 -0.50 4.36; H10 1.89 -0.69 3.51; C11 0.91 1.24 3.21; H12 1.82 1.73 2.83; H13 0.18 1.91 3.66; C14 2.84 -1.88 1.13; C15 4.02 -1.39 1.86; H16 4.15 -0.30 1.97; C17 4.18 -2.27 3.04; H18 4.95 -2.12 3.80; C19 3.24 -3.24 3.02; H20 3.12 -4.02 3.78; C21 2.38 -3.09 1.84; H22 1.29 -3.25 1.93; Ir(s) 0.19 -0.91 -0.74; Si(s) -2.13 -1.12 0.24; Si(s) 0.48 1.54 0.07; Ir(s) 2.82 -1.84 -0.91; Si(s) 5.13 -1.56 0.12; Si(s) 2.65 -4.13 0.13"}}, "doubts": ["Some of these results are doubtful; see the notes after them."], "notes_on_the_results": {"doubts": ["Ir(cyclo[CCHCHCHCH])(C2H4)2* has a ring that lies on the slab, and holds its Ir by only one carbon, so it's well on the way to splitting."]}, "run_times": ["a search for a fragment's poses with the learned potential PET-MAD (118 atoms): 2,277 s on 16 vCPUs (Intel Xeon).", "a search for a step's saddles with the learned potential PET-MAD (118 atoms): 1,296 s on 16 vCPUs (Intel Xeon).", "rev-vdW-DF2 search for a saddle and its ends in our DFT code, with the learned potential PET-MAD choosing the steps, 2 runs (118 atoms): 398 to 2,428 s each on 16 vCPUs (AMD EPYC, Intel Xeon).", "rev-vdW-DF2 relaxation of a slab in our DFT code (96 atoms): 55 s on 16 vCPUs (AMD EPYC).", "rev-vdW-DF2 single point on a slab in our DFT code, with a search for lower electronic states, 3 runs (96 to 118 atoms): 29 to 560 s each on 16 vCPUs (AMD EPYC, Intel Xeon).", "r²SCAN+rVV10 single point on a slab in our DFT code, with a search for lower electronic states, 2 runs (96 to 118 atoms): 116 to 468 s each on 16 vCPUs (AMD EPYC, Intel Xeon).", "optB88-vdW single point on a slab in our DFT code, with a search for lower electronic states, 2 runs (96 to 118 atoms): 31 to 162 s each on 16 vCPUs (AMD EPYC, Intel Xeon).", "RPBE single point on a slab in our DFT code, with a search for lower electronic states, 2 runs (96 to 118 atoms): 21 to 33 s each on 16 vCPUs (AMD EPYC).", "searches for saddles and their ends with a learned potential, and not DFT (118 atoms): 10 s on one shared H100.", "rev-vdW-DF2 force constants of an adsorbate by finite differences in our DFT code, 4 runs (118 atoms): 919 to 1,134 s each on 16 vCPUs (Intel Xeon)."]}